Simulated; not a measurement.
{"formula": "KVO2(SO4)·3H2O", "space_group": "P2_1", "property": "effective masses", "method": {"name": "r²SCAN without spin–orbit coupling or phonons, as the bare bands' conductivity masses, averaged over each edge's carriers at 300 K", "program": "The DFT code and BoltzTraP2 26.3.1"}, "notes": ["A carrier's mass is the harmonic mean over directions.", "The distance to the next band is the least at one k-point, among the states within 0.1 eV of the edge.", "A density-of-states mass gives the effective density of states at 300 K, and can lie under the conductivity mass where a band isn't parabolic.", "Values are capped at 50 mₑ. A heavier mass is only rough, and the interpolation's noise can make it far too light.", "Coordinates of k are in the reciprocal axes of the conventional cell.", "The remaining notes are on the crystal's structure and ground state.", "In a chromate or an alkali metal's vanadate, the gap in r²SCAN can be too wide, as four were by 15 to 23% in our tests."], "caution": "Some of these results are doubtful; see the notes after them.", "structure": {"cell": {"a": 6.199, "b": 9.666, "c": 6.536, "beta": 107.1}, "sites": [["K", "2a", 0.1963, 0, 0.1868], ["V", "2a", 0.1162, 0.3459, 0.3747], ["H", "2a", 0.0368, 0.1131, 0.6584], ["H", "2a", 0.1841, 0.6174, 0.2606], ["H", "2a", 0.2677, 0.5583, 0.6941], ["H", "2a", 0.3095, 0.4229, 0.8201], ["H", "2a", 0.3914, 0.6937, 0.0764], ["H", "2a", 0.4722, 0.2015, 0.6862], ["S", "2a", 0.4189, 0.8516, 0.7338], ["O", "2a", 0.0418, 0.2903, 0.1325], ["O", "2a", 0.0571, 0.5579, 0.2744], ["O", "2a", 0.1834, 0.2048, 0.5209], ["O", "2a", 0.1849, 0.8739, 0.5833], ["O", "2a", 0.2059, 0.4654, 0.6939], ["O", "2a", 0.3765, 0.716, 0.2162], ["O", "2a", 0.4328, 0.3993, 0.3982], ["O", "2a", 0.4535, 0.7044, 0.7852], ["O", "2a", 0.4555, 0.9378, 0.9228]], "relaxed_in": "r²SCAN", "starting_structure": "a calculated one from the Materials Project"}, "values": {"electron_mass_mₑ": 5.9, "electron_masses_by_direction_mₑ": {"at 2° from a": 2.3, "along b": 19, "at 2° from the normal to the ab plane": 46}, "electron_density_of_states_mass_mₑ": 9.0, "effective_density_of_conduction_states_at_300_K_per_cm3": 6.7e+20, "conduction_bottom_at": "zone-boundary point k = (0.5, 0, 0)", "distance_to_the_next_conduction_band_eV": 0.0, "hole_mass_mₑ": 37, "hole_masses_by_direction_mₑ": {"along b": 26, "at 3° from a": 30, "at 3° from the normal to the ab plane": "over 50"}, "hole_density_of_states_mass_mₑ": 23, "effective_density_of_valence_states_at_300_K_per_cm3": 2.8e+21, "valence_top_at": "near k = (0.27, 0, 0.05)", "distance_to_the_next_valence_band_eV": 0.0}, "ground_state": {"method": "r²SCAN", "program": "dft", "energy_above_hull_meV_per_atom": 3, "magnetic_order": "none"}, "notes_on_the_results": {"notes": ["Holes, whose edge lies at a point near k = (0.27, 0, 0.05): 25.5 mₑ along b, 30.4 at 3° from a and 120 at 3° from the normal to the ab plane, with a harmonic mean of 37.4. Their density-of-states mass, with all bands and valleys, is 23.0 mₑ. At the edge's own wavevector, the next band lies 0.08 eV lower. Among the states within 0.1 eV of the edge, that vertical distance falls to zero."], "on_the_method": {"known_error": "We have no test on bands as narrow as its electrons' and holes', whose masses depend strongly on the functional, and whose real carriers often hop as small polarons."}}, "run_times": {"this_property": ["r²SCAN single point with band energies, 5 runs (36 atoms, 24 k-points): from 13 s (bands at 14 k-points) to 72 s (bands at 320 k-points) on 16 vCPUs (AMD EPYC), summing to 3.7 min.", "r²SCAN single point with band energies (36 atoms, 24 k-points, bands at 1 k-point): 24 s on 4 vCPUs (AMD EPYC).", "BoltzTraP2, band interpolation and Boltzmann transport (36 atoms, 8 bands, 310 irreducible k-points): 5 s on 4 vCPUs (AMD EPYC).", "Together these used 61 vCPU-minutes."]}}